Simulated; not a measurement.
{"formula": "TaCl4", "space_group": "C2/m", "property": "lattice thermal conductivity", "of": {"temperature_K": 300}, "method": {"name": "the phonons' Boltzmann equation with three-phonon, four-phonon and isotope scattering, and wave-like tunnelling between branches, on forces from r²SCAN+rVV10", "program": "The DFT code, phono3py 4.13 and FourPhonon 1.3, with our own scripts for the force constants", "known_error": "In our test of r²SCAN+rVV10 near 300 K on 14 crystals of layers or chains, and none of molecules, it was typically a factor of 1.4 from the measured value, and mostly too high."}, "notes": ["The conductivity is a mean over directions, for the perfect lattice as it is at 0 K, whether or not that survives to this temperature.", "The force constants were fitted to the forces in 142 randomly displaced supercells, with Born charges found by perturbation theory with r²SCAN.", "Across weak bonds the value is the least sure: in three layered crystals, other random supercells moved it by 11 to 24%, and the ratio of the best direction to the worst by up to 37%.", "The strongest bonds set the cubic forces' share, which says little of a loosely held atom.", "The carriers' medians are weighted by the heat that each mode carries, and that of the free path needn't be the product of the other two. These medians follow whichever modes still carry the heat, so more scattering can raise them.", "The carriers' speed along a direction is only its part that way, and the figures that name no direction are of the mean.", "Branches are counted from the lowest at each wavevector.", "The phonons' mesh has 990 wavevectors, and a listed mode's share of the heat is that of all its equivalent wavevectors together. The modes nearest Γ also stand for the longer waves that the mesh misses, so their shares, and those of the lowest frequencies, depend on the mesh. The four-phonon rates are sampled at random, so the lifetime and share of a mode that is scattered mostly that way can be far off.", "Tunnelling between branches is in the conductivity, and is left out of the shares of the heat and of the medians.", "An element's sites are numbered in the order in which the structure lists them.", "Wavevectors q are in the reciprocal axes of the conventional cell.", "The values leave out spin–orbit coupling.", "The remaining notes are on the crystal's structure and ground state.", "The gap of a halide in r²SCAN+rVV10 is typically 25 to 35% too narrow, by our tests."], "caution": "The crystal's structure or ground state is in some doubt; see the notes after the results.", "values": {"conductivity_W_per_m_K": 3.4, "conductivity_by_axis_W_per_m_K": {"a": 0.76, "b": 8.6, "c": 0.81}, "principal_conductivities_W_per_m_K": [0.69, 0.82, 8.6], "isotopically_pure_conductivity_W_per_m_K": 3.4, "conductivity_in_100_nm_grains_W_per_m_K": 2.6, "conductivity_by_axis_within_one_100_nm_grain_W_per_m_K": {"a": 0.61, "b": 6.5, "c": 0.64}, "frequency_below_which_heat_is_carried_in_100_nm_grains_cm-1": {"50%": 50, "90%": 140}, "percent_of_heat_by_the_lowest_three_branches_in_100_nm_grains": 62, "lattice_thermal_diffusivity_mm2_per_s": 2.1, "isochoric_heat_capacity_MJ_per_m3_K": 1.57, "heat_carriers": {"median_free_path_nm": 19, "median_speed_km_per_s": 2.2, "median_lifetime_ps": 7.7, "percent_of_heat_capacity_that_carries_half_the_heat": 2.6}, "heat_carriers_along_the_best_direction": {"median_speed_km_per_s": 2.6, "median_lifetime_ps": 6.7, "percent_of_heat_capacity_that_carries_half_the_heat": 2.0}, "heat_carriers_along_the_worst_direction": {"median_speed_km_per_s": 1.0, "median_lifetime_ps": 11, "percent_of_heat_capacity_that_carries_half_the_heat": 0.59}, "frequency_below_which_heat_is_carried_cm-1": {"50%": 46, "90%": 125}, "percent_of_heat_by_frequency_cm-1": {"0 to 40": 41, "40 to 60": 22, "60 to 80": 13, "80 to 100": 9, "100 to 120": 4, "120 to 140": 3, "140 to 160": 3, "over 160": 5}, "percent_of_heat_by_branch": {"1": 14, "2": 20, "3": 36, "4": 5, "5": 3, "6": 7, "7 to 30": 16}, "modes_that_carry_the_most_heat": [{"branch": 3, "at": "q = (0, 1/11, 0)", "equivalent_wavevectors": 2, "frequency_cm-1": 21, "speed_km_per_s": 4.7, "lifetime_ps": 92, "percent_of_heat": 3.5}, {"branch": 3, "at": "q = (0, 1/11, 1/9)", "equivalent_wavevectors": 4, "frequency_cm-1": 23, "speed_km_per_s": 4.2, "lifetime_ps": 44, "percent_of_heat": 3.1}, {"branch": 3, "at": "q = (1/5, 1/11, −1/9)", "equivalent_wavevectors": 4, "frequency_cm-1": 23, "speed_km_per_s": 4.3, "lifetime_ps": 40, "percent_of_heat": 2.7}, {"branch": 3, "at": "q = (1/5, 1/11, 0)", "equivalent_wavevectors": 4, "frequency_cm-1": 25, "speed_km_per_s": 4.1, "lifetime_ps": 27, "percent_of_heat": 1.7}, {"branch": 3, "at": "q = (1/5, 1/11, −2/9)", "equivalent_wavevectors": 4, "frequency_cm-1": 26, "speed_km_per_s": 3.6, "lifetime_ps": 32, "percent_of_heat": 1.3}, {"branch": 3, "at": "q = (1/5, 2/11, −1/9)", "equivalent_wavevectors": 4, "frequency_cm-1": 43, "speed_km_per_s": 4.4, "lifetime_ps": 17, "percent_of_heat": 0.9}, {"branch": 3, "at": "q = (0, 2/11, 1/9)", "equivalent_wavevectors": 4, "frequency_cm-1": 43, "speed_km_per_s": 4.4, "lifetime_ps": 16, "percent_of_heat": 0.9}, {"branch": 3, "at": "q = (1/5, 2/11, −2/9)", "equivalent_wavevectors": 4, "frequency_cm-1": 44, "speed_km_per_s": 4.2, "lifetime_ps": 16, "percent_of_heat": 0.8}], "heat_capacity_weighted_anharmonic_linewidth_percent_of_frequency": 2.0, "cubic_forces_at_classical_thermal_displacements_percent_of_harmonic": 16, "four_phonon_percent_of_heat_carrying_phonons_scattering": 19, "tunnelling_percent_of_conductivity": 4}, "structure": {"cell": {"a": 11.755, "b": 6.752, "c": 8.177, "beta": 131.78}, "sites": [["Ta", "4g", 0, 0.2185, 0], ["Cl", "4i", 0.2172, 0, 0.1814], ["Cl", "4i", 0.3116, 0, 0.8423], ["Cl", "8j", 0.0299, 0.2446, 0.3078]], "relaxed_in": "r²SCAN+rVV10", "starting_structure": "a measured one from the Crystallography Open Database"}, "ground_state": {"method": "r²SCAN+rVV10", "program": "dft", "energy_above_hull_meV_per_atom": 8, "magnetic_order": "none"}, "notes_on_the_results": {"notes": ["The direction of the lowest principal value lies 5° from the normal to b and c.", "The conductivity would be 32% higher without four-phonon scattering, and 11% lower in the relaxation-time approximation.", "Our own correction for the longest sound waves, which phono3py's mesh samples poorly, gives 6% of the conductivity.", "The grains' walls are taken to scatter every phonon. The conductivity in grains includes 0.13 W/(m K) of tunnelling, which was calculated again with the walls' scattering added to the modes' widths. The values by axis within one grain include tunnelling.", "Tunnelling isn't calculated again for the mean values without four-phonon scattering and with one isotope of each element, but is held at 0.13 W/(m K).", "By the fitted force constants, the lowest optical mode at Γ is 50 cm⁻¹, with 100% of its kinetic energy on Cl (61% on Cl3 and 23% on Cl1); and the lowest mode of the waves that double the cell, at q = (0, 0, 1/2), is 19 cm⁻¹, moving the atoms mostly along a, with 57% of its kinetic energy on Ta and 43% on Cl (20% on Cl3 and 12% on Cl1). Under 40 cm⁻¹ the fit can be off by tens of cm⁻¹, and can hide a weak instability. A mode can be low because its atoms are heavy, so these shares needn't show which atom is held most loosely.", "A separate calculation of its harmonic spectrum, by frozen waves, found no imaginary mode at its own wavevectors.", "The remaining notes are on the crystal's structure and ground state.", "Learned potentials relaxed some other structures of this formula and put them higher, and DFT didn't calculate them, so one may still be lower."]}, "run_times": {"this_property": ["Drawing of randomly displaced supercells: 2 s on 4 vCPUs (AMD EPYC).", "r²SCAN+rVV10 single point, 142 runs: from 5 s (50 atoms, 6 k-points) to 18 s (50 atoms, 12 k-points) on 16 vCPUs, summing to 25 min.", "r²SCAN+rVV10 single point, 4 runs (30 atoms, 2×2×2 k-mesh): 13 to 18 s each on 4 vCPUs (AMD EPYC), summing to 61 s.", "r²SCAN DFPT permittivity and Born charges with their ground state (10 atoms, 100 k-points, further k-points of its own for the field's response): 17 s on 16 vCPUs (AMD EPYC).", "phono3py and FourPhonon, phonon Boltzmann transport with three-phonon scattering and randomly sampled four-phonon processes, after a fit of force constants to given forces (10 atoms, 990 three-phonon q-points): 5.6 min on 16 vCPUs (AMD EPYC).", "Together these used 8.3 vCPU-hours."]}}